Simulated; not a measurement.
{"formula": "Rb4ZrS4", "space_group": "P4_2/nmc", "property": "effective masses", "method": {"name": "r²SCAN+rVV10 without spin–orbit coupling or phonons, as the bare bands' conductivity masses, averaged over each edge's carriers at 300 K", "program": "The DFT code and BoltzTraP2 26.3.1", "known_error": "We have no test on bands as narrow as its holes', whose masses depend strongly on the functional, and whose real carriers often hop as small polarons, while in our tests the electrons' masses of 12 semiconductors were 8% off HSE06's."}, "notes": ["A carrier's mass is the harmonic mean over directions.", "The distance to the next band is the least at one k-point, among the states within 0.1 eV of the edge.", "Spin–orbit coupling splits a degenerate valence top, and can make the holes' density-of-states mass lighter.", "The remaining notes are on the crystal's structure and ground state.", "The gap in r²SCAN+rVV10 is typically 20 to 30% too narrow, by our tests."], "caution": "The crystal's structure or ground state is in some doubt; see the notes after the results.", "structure": {"origin_choice": 2, "cell": {"a": 9.148, "c": 7.335}, "sites": [["Rb", "8g", 0.25, 0.029, 0.6136], ["Zr", "2a", 0.75, 0.25, 0.75], ["S", "8g", 0.25, 0.5357, 0.0591]], "relaxed_in": "r²SCAN+rVV10", "starting_structure": "a calculated one from the Alexandria database"}, "values": {"electron_mass_mₑ": 0.84, "electron_masses_by_direction_mₑ": {"in the ab plane": 0.64, "along c": 2.2}, "electron_density_of_states_mass_mₑ": 0.9, "effective_density_of_conduction_states_at_300_K_per_cm3": 2.2e+19, "conduction_bottom_at": "Γ", "distance_to_the_next_conduction_band_eV": 0.14, "hole_mass_mₑ": 6.0, "hole_masses_by_direction_mₑ": {"in the ab plane": 5.0, "along c": 9.9}, "hole_density_of_states_mass_mₑ": 8.9, "effective_density_of_valence_states_at_300_K_per_cm3": 6.6e+20, "valence_top_at": "Γ", "distance_to_the_next_valence_band_eV": 0.0}, "ground_state": {"method": "r²SCAN+rVV10", "program": "dft", "energy_above_hull_meV_per_atom": 9, "magnetic_order": "none"}, "notes_on_the_results": {"notes": ["Two bands meet at the valence top, to within 5 meV.", "The remaining notes are on the crystal's structure and ground state.", "The crystal lies 9 meV per atom above another structure of this formula, one built by analogy with a form of Rb₄SnS₄, in space group P-43n."]}, "run_times": {"this_property": ["r²SCAN+rVV10 single point with band energies, 5 runs (18 atoms, 3×3×3 k-mesh): from 11 s (bands at 18 k-points) to 54 s (bands at 320 k-points) on 16 vCPUs (Intel Xeon), summing to 2.9 min.", "BoltzTraP2, band interpolation and Boltzmann transport (18 atoms, 14 bands, 231 irreducible k-points): 6 s on 4 vCPUs (AMD EPYC).", "Together these used 47 vCPU-minutes."]}}